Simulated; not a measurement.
{"formula": "VO(AsO4)", "space_group": "Pnma", "property": "spin–orbit splittings at the band edges", "method": {"name": "r²SCAN with spin–orbit coupling", "program": "dft", "known_error": "In our tests on 11 semiconductors with no atom heavier than tellurium, r²SCAN's split-off energies were typically 5% under the measured ones (in Carrier and Wei, arXiv:cond-mat/0403409), while its gaps are usually too narrow, and its spin splittings have had only one test against measurement (Sakano et al., arXiv:1205.3005)."}, "notes": ["The bands, and so the gap, were made self-consistent with spin–orbit coupling, with no atom moved.", "The crystal has an inversion, which with time reversal keeps every level twofold, so no band's spins are split.", "Coordinates of k are in the reciprocal axes of the conventional cell.", "The remaining notes are on the crystal's structure and ground state.", "In our tests on thirteen oxides of pentavalent V, the gap in r²SCAN was from 13% narrower than the measured one to 30% wider, and more often wider."], "values": {"r²SCAN_gap_without_the_coupling_eV": 2.26, "r²SCAN_gap_with_the_coupling_eV": 2.26, "valence_top_at": "near k = (0, 0, 0.41)", "conduction_bottom_at": "Γ", "valence_spin_splitting_meV": 0, "valence_spin_splitting_coefficient_α_eV_Å": 0, "conduction_spin_splitting_meV": 0, "conduction_spin_splitting_coefficient_α_eV_Å": 0}, "structure": {"cell": {"a": 7.816, "b": 6.336, "c": 7.323}, "sites": [["V", "4c", 0.1714, 0.25, 0.2366], ["As", "4c", 0.3806, 0.25, 0.6187], ["O", "4c", 0.0632, 0.25, 0.0027], ["O", "4c", 0.2018, 0.25, 0.4874], ["O", "4c", 0.3625, 0.25, 0.1695], ["O", "8d", 0.1204, 0.54, 0.2575]], "relaxed_in": "r²SCAN", "starting_structure": "a calculated one from the Materials Cloud three-dimensional crystals database, as copied in the data set Massive Atomic Diversity"}, "ground_state": {"method": "r²SCAN", "program": "dft", "energy_above_hull_meV_per_atom": 0, "magnetic_order": "none"}, "notes_on_the_results": {"notes": ["Without the coupling, neither edge is a threefold level that lies clear of the other bands, so no split-off energy is given."]}, "run_times": {"this_property": ["r²SCAN+SOC single point with band energies (28 atoms, 36 k-points, with a search for the band edges): 9.2 min on 16 vCPUs (AMD EPYC)."]}}